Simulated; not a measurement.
{"film": "amorphous In–Ga–Zn oxide (In:Ga:Zn = 1:3:2)", "defect": "two H in an oxygen vacancy", "method": "Plane-wave PAW DFT in VASP 6.6.1, with the potentials In_d, Ga_d_GW, Zn, O and H, at 450 eV, in a periodic amorphous cell of about 72 metal atoms, made self-consistent at the one k-point (¼, ¼, ¼). Each run begins with a rough one in PBEsol, which in a charged cell gives a BRMIX warning, as it starts from neutral atoms. Every run is a single point at a structure that r²SCAN relaxed in our DFT code, in a cell that a learned potential had quenched. A defect's structure is a minimum from a search about one site. It needn't be the lowest there, nor its charge the stable one. The cell has one defect for about 100 O, and a uniform background cancels any charge. Its O are matched to the perfect film's by the least movement, which also names any vacant site, and a distance from the defect is from the nearest of that site and its H. r²SCAN and LAK are meta-GGAs, and HSE06 is a screened hybrid. A quadrupole coupling, as NMR sees it, is C_Q = eQV_zz/h, where V_zz is the largest principal value in size of the electric field gradient at the nucleus, with the atoms at rest and no spin. η is that tensor's asymmetry, from 0 to 1, and near 1 the sign of C_Q means little. Q is 2.85783 for ²H, −25.58 for ¹⁷O, 772 for ¹¹⁵In, 107 for ⁷¹Ga and 122 for ⁶⁷Zn, in mb (Pyykkö, Mol. Phys. 116, 1328, 2018), the last good to 8%. The cores are frozen, so their polarisation is left out. The atoms described are any H, any hydroxyl's O, the nearest metal to any H on metal and, where electrons are trapped, the nearby metal or pair of metals whose spheres gain most s electrons in r²SCAN. Beside an H, those must also match the metals that hold the electrons in our DFT code. If that leaves no O or no metal, the most changed one is added, which is that within 4 Å whose 1s level the defect moves most, up or down. In, Ga and Zn count as bonded to O within 2.65, 2.35 and 2.5 Å, and to H within 2.45, 2.2 and 2.25, and H to O within 1.3.", "film's_making": "The film is modelled by 8 cubic, periodic and stoichiometric cells of 168 atoms, with no surface and no hydrogen of their own. A learned potential cooled each from a melt, at 10 K/ps from 1,900 to 700 K, at no pressure. r²SCAN relaxed the cells to zero pressure, though a cube keeps a shear stress of about 1 GPa, and aged them: it put a vacancy (neutral, and +2) or a proton at each O, or a hydride beside each metal atom, relaxed, undid that and relaxed again, and kept any form that was over 0.04 eV lower with no O–O or metal–metal bond. A wider search can still find lower ones. A sputtered or ALD film isn't made so, and its structure may differ.", "known_errors": "Against PySCF's r²SCAN with all electrons in 11 small molecules, the gradients at In, Ga and Zn were on average 10 to 12% too small with the usual potentials, and 2 to 4% with semicore ones, which free the next s and p shells. With either they were about 4% too small at O, and 3% too large at H. In four cells of amorphous InGaZnO₄, semicore potentials raised In's by 10%, Ga's by 9% and Zn's by 4%. No value here is corrected for that. In five defects' cells with the usual potentials, a cutoff of 600 eV or four k-points moved an element's in r²SCAN by under 1% on average. No larger cell was tried, and no second code has repeated a film.", "lab_check": "Against seven measured couplings of Zn, Ga and O in crystalline oxides and hydroxides, r²SCAN's median miss was 20%, which misses our bar of 15%, LAK's 20% and HSE06's 18%. r²SCAN's were 20 to 26% too small at three Ga, 43% at the one Zn, and up to 17% too large at three O. With semicore potentials, which we tried afterwards, its median miss was 18%. We found none at In or H, or in a film.", "series": "Quadrupole couplings: pairs of H in oxygen vacancies in amorphous In–Ga–Zn oxide (In:Ga:Zn = 1:3:2)", "cell": {"name": "cell 7, site 104", "atoms_with_no_defect": "In12 Ga36 Zn24 O96", "side_Å": 12.93, "film's_density_g/cm³": 5.48}, "charge": "+2", "hydrogen_is": "one H on metal and a hydroxyl", "metals_about_the_vacant_site_in_the_perfect_film": "Ga2Zn", "atoms_within_4_Å_of_the_defect_or_described_below,_by_their_numbers_in_this_cell,_xyz_in_Å": "the vacant site: -0.36 -0.08 0.08; H 167: 0.00 0.00 0.00; H 168: 0.49 3.20 0.95; O 108: 0.35 2.59 1.70; Ga 37: 0.56 0.95 -1.27; Ga 32: 1.26 -0.94 0.76; O 150: 1.03 4.70 -0.48; Ga 42: -1.52 2.35 1.93; Zn 66: 2.13 1.83 2.23; O 121: 2.01 1.90 -0.70; O 128: -2.15 3.10 0.35; O 91: 1.51 -0.06 2.30; O 166: 0.95 -0.19 -2.62; O 137: 2.73 -0.72 -0.30; O 76: -0.86 1.93 -1.89; O 95: 1.78 4.87 2.86; O 72: 0.71 -2.66 0.75; Zn 56: -2.96 -0.41 1.25; O 147: -0.97 5.66 1.53; In 3: 1.37 6.03 1.20; Ga 27: 2.15 3.58 -1.50; O 103: -1.95 0.68 2.54; O 161: -3.34 0.60 -0.32; In 0: -0.01 4.39 3.79; O 81: -1.86 3.58 3.20; Ga 13: -2.60 2.03 -1.15; Ga 47: -2.33 4.97 0.41; Zn 53: 2.33 -1.44 -2.25; O 125: 3.86 1.93 1.29; Ga 19: -0.03 5.96 -1.40; O 116: -3.10 -2.25 1.49; Ga 43: 0.26 -3.74 -0.71; Ga 15: 3.71 0.92 -0.24; O 96: -1.54 -3.66 -0.80; O 102: 2.80 2.26 4.00", "nuclei": [{"nucleus": "²H of atom 167", "is": "an H on metal", "neighbours_(and_how_many_O_each_metal_has)": "Ga at 1.68 Å (3 O), Ga at 1.74 Å (3 O); nearest O at 2.75 and 2.79 Å", "C_Q_MHz": {"r²SCAN": 0.059, "LAK": 0.062, "HSE06": 0.061}, "η": {"r²SCAN": 0.61, "LAK": 0.6, "HSE06": 0.61}}, {"nucleus": "²H of atom 168", "is": "a hydroxyl's H", "neighbours_(and_how_many_O_each_metal_has)": "nearest O at 0.975 and 2.14 Å; its O has Ga at 1.90 Å (4 O), Zn at 2.00 Å (4 O)", "C_Q_MHz": {"r²SCAN": 0.267, "LAK": 0.266, "HSE06": 0.268}, "η": {"r²SCAN": 0.07, "LAK": 0.07, "HSE06": 0.07}}, {"nucleus": "¹⁷O of atom 108", "is": "a hydroxyl's O", "neighbours_(and_how_many_O_each_metal_has)": "Ga at 1.90 Å (4 O), Zn at 2.00 Å (4 O); H at 0.975 Å", "from_the_defect_Å": 0.97, "in_the_perfect_film": "Ga at 1.81 Å (4 O), Zn at 1.89 Å (4 O), In at 2.17 Å (5 O)", "moved_from_there_Å": 0.48, "in_the_perfect_film_in_r²SCAN": {"C_Q_MHz": 4.69, "η": 0.75}, "C_Q_MHz": {"r²SCAN": 6.63, "LAK": 6.52, "HSE06": 6.72}, "η": {"r²SCAN": 0.81, "LAK": 0.91, "HSE06": 0.8}}, {"nucleus": "⁷¹Ga of atom 37", "is": "the nearest metal to an H on metal", "neighbours": "O at 1.81, 1.83 and 1.84 Å; H at 1.68 Å; nearest metal Ga at 2.86 Å", "from_the_defect_Å": 1.68, "in_the_perfect_film": "O at 1.84, 1.84, 1.84 and 1.85 Å; nearest metal Ga at 2.85 Å", "moved_from_there_Å": 0.15, "in_the_perfect_film_in_r²SCAN": {"C_Q_MHz": 9.0, "η": 0.36}, "C_Q_MHz": {"r²SCAN": 13.8, "LAK": 13.9, "HSE06": 14.6}, "η": {"r²SCAN": 0.8, "LAK": 0.8, "HSE06": 0.78}}], "other_atoms_within_4_Å": {"columns": "the atom (and its neighbours), its distance from the defect in Å, C_Q in MHz in the perfect film in r²SCAN, the same here in r²SCAN, LAK and HSE06, and η here in r²SCAN", "rows": ["Ga 32 (3 O and 1 H, was 4 O) 1.74 -9.0 25.2 25.2 26.5 0.39", "O 150 (InGa2) 2.14 5.73 4.73 4.44 4.93 0.27", "Ga 42 (4 O) 2.39 10.5 15.0 15.1 15.7 0.34", "Zn 66 (4 O) 2.49 -21.3 -11.6 -11.7 -11.8 0.97", "O 121 (Ga3) 2.59 5.10 5.03 4.69 5.21 0.41", "O 128 (Ga3) 2.71 6.26 6.18 5.75 6.39 0.21", "O 91 (InGaZn) 2.75 5.37 5.14 4.67 5.37 0.37", "O 166 (Ga2Zn) 2.79 4.96 5.12 4.66 5.37 0.30", "O 137 (InGa2Zn, was Ga2Zn) 2.84 4.09 -3.79 -3.63 -3.91 0.77", "O 76 (Ga3) 2.84 5.54 5.99 5.54 6.23 0.10", "O 95 (In2Zn) 2.85 6.17 6.28 5.81 6.55 0.16", "O 72 (Ga2Zn) 2.86 5.12 5.28 4.88 5.50 0.69", "Zn 56 (4 O) 2.86 -15.4 34.0 34.5 34.5 0.63", "O 147 (InGa2) 2.91 5.96 5.64 5.39 5.79 0.35", "In 3 (6 O) 2.98 289 305 301 321 0.54", "Ga 27 (4 O) 2.98 -12.5 -13.5 -13.5 -14.3 0.08", "O 103 (Ga2Zn) 3.02 4.99 5.34 4.93 5.52 0.68", "O 161 (InGaZn) 3.08 4.98 5.11 4.72 5.30 0.68", "In 0 (4 O, was 5 O) 3.12 -95 238 234 253 0.56", "O 81 (InGaZn) 3.28 3.38 4.89 4.61 5.09 0.07", "Ga 13 (4 O) 3.32 17.1 21.9 21.8 22.9 0.84", "Ga 47 (4 O) 3.37 -11.8 -13.3 -13.2 -13.6 0.86", "Zn 53 (4 O) 3.55 -28.5 -34.0 -34.3 -35.4 0.34", "O 125 (Ga2Zn) 3.62 6.06 5.91 5.54 6.12 0.38", "Ga 19 (4 O) 3.66 -14.7 -14.0 -14.0 -14.7 0.66", "O 116 (GaZn2) 3.77 5.26 5.15 4.66 5.36 0.43", "Ga 43 (4 O) 3.79 -6.9 -9.0 -8.7 -9.3 0.35", "Ga 15 (5 O) 3.82 21.5 25.0 25.4 25.9 0.35", "O 96 (Ga2Zn) 3.87 3.94 4.09 3.75 4.22 0.36", "O 102 (Zn4) 3.94 -1.82 -1.33 -1.28 -1.31 0.71"]}, "run_times": ["r²SCAN ground state, with core levels and field gradients, in VASP, 2 runs (168 to 169 atoms): 758 to 778 s each on 16 vCPUs (Intel Xeon).", "LAK ground state, with core levels and field gradients, in VASP (169 atoms): 1,454 s on 16 vCPUs (Intel Xeon).", "HSE06 ground state, with core levels and field gradients, in VASP (169 atoms): 3,074 s on 16 vCPUs (Intel Xeon)."]}